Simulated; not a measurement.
{"film": "amorphous In–Ga–Zn oxide (In:Ga:Zn = 1:3:6)", "defect": "an oxygen vacancy", "method": "Plane-wave PAW DFT in VASP 6.6.1, with the potentials In_d, Ga_d_GW, Zn, O and H, at 450 eV, in a periodic amorphous cell of about 72 metal atoms, made self-consistent at the one k-point (¼, ¼, ¼). Each run begins with a rough one in PBEsol, which in a charged cell gives a BRMIX warning, as it starts from neutral atoms. Every run is a single point at a structure that r²SCAN relaxed in our DFT code, in a cell that a learned potential had quenched. A defect's structure is a minimum from a search about one site. It needn't be the lowest there, nor its charge the stable one. The cell has one defect for about 100 O, and a uniform background cancels any charge. Its O are matched to the perfect film's by the least movement, which also names any vacant site, and a distance from the defect is from the nearest of that site and its H. The O K edge is the absorption of X-rays by one O's 1s electron, in the dipole approximation, as the mean of three polarisations. The cell is made self-consistent, without spin, with a whole 1s electron or half of one taken from that O and from the cell, in the meta-GGA r²SCAN or LAK. With that density held, the empty levels are found at four special k-points. A line's energy is its level, plus the cost in total energy of the whole hole in the same functional, plus one constant for each method, which puts crystalline ZnO's highest peak at 537.6 eV, the median of seven published spectra, which span 1.1 eV. Lines are Gaussians, 1 eV wide at half height, and there are no vibrations or excitations of a second electron. Everything is for 528 to 548 eV. The edge is where the cross-section first reaches 0.25 Mb, the mean energy is weighted by it, and a peak is a maximum that stands out by 3% of the highest. An initial-state shift is the depth of r²SCAN's 1s level with no hole, less the mean in the perfect cell. For that, the levels of the half of the atoms that lie furthest from the defect are aligned with the perfect cell's. The O is the hydroxyl's, or at a vacancy the one within 4 Å whose level the vacancy changes most, up or down. It's compared with the O at the same site of the perfect film. A film's spectrum would be the mean over all its O. The initial-state shifts aren't corrected for the charged defect's periodic images or background. In, Ga and Zn count as bonded to O within 2.65, 2.35 and 2.5 Å, and to H within 2.45, 2.2 and 2.25, and H to O within 1.3.", "film's_making": "The film is modelled by 8 cubic, periodic and stoichiometric cells of 154 atoms, with no surface and no hydrogen of their own. A learned potential cooled each from a melt, at 10 K/ps from 1,900 to 700 K, at no pressure. r²SCAN relaxed the cells to zero pressure, though a cube keeps a shear stress of about 1 GPa, and aged them: it put a vacancy (neutral, and +2) or a proton at each O, or a hydride beside each metal atom, relaxed, undid that and relaxed again, and kept any form that was over 0.04 eV lower with no O–O or metal–metal bond. A wider search can still find lower ones. A sputtered or ALD film isn't made so, and its structure may differ.", "known_errors": "At three sites in r²SCAN with a whole hole, a 3×3×3 mesh in place of the four k-points changed the cross-section by 1% on average, and moved the edge and peaks by at most 0.1 eV, though a faint peak can come or go. No larger cell was tried, and no second code has repeated a spectrum.", "lab_check": "Six measured peaks of crystalline β-Ga₂O₃, In₂O₃ and Mg(OH)₂ were compared with our nearest ones. On the scale that we had fixed beforehand, from the highest peaks of ZnO and MgO, r²SCAN's with a whole hole were 1.0 eV off on average, or 30% of the peaks' spacing, which misses our bar of 15%. That matched different peaks of MgO, so after seeing the spectra we set the scale here on ZnO alone. On it the miss is 0.5 eV (15%) with a whole hole in either functional, which is no fresh test. Half a hole does as well on the oxides, but gives no separate first peak in the hydroxide. The heights weren't checked, and we found no measured spectrum of a film like these or of a defect.", "series": "O K edges: oxygen vacancies in amorphous In–Ga–Zn oxide (In:Ga:Zn = 1:3:6)", "cell": {"name": "cell 5, site 106", "atoms_with_no_defect": "In7 Ga21 Zn42 O84", "side_Å": 12.36, "film's_density_g/cm³": 5.44}, "charge": "+2", "metals_about_the_vacant_site_in_the_perfect_film": "Ga2Zn", "atoms_within_4_Å_of_the_defect_or_described_below,_by_their_numbers_in_this_cell,_xyz_in_Å": "the vacant site: 0.00 0.00 0.00; O 124: 0.01 -1.40 0.83; Ga 21: -0.85 0.07 1.62; O 90: -0.23 0.64 -1.72; Zn 32: 1.48 0.74 -0.96; O 140: 2.29 -0.02 0.64; O 130: -1.19 1.82 1.26; Ga 19: 1.78 -1.85 0.82; O 98: -2.28 -1.12 1.74; In 6: -1.49 -2.70 0.21; Zn 34: -0.93 2.42 -1.78; O 100: 0.80 2.98 -0.81; O 88: 0.15 0.28 3.19; In 0: -0.89 -0.71 -3.06; Zn 57: 1.54 2.75 0.90; O 150: -1.43 -2.34 -1.86; O 70: 1.96 -2.73 -0.78; Zn 36: 0.43 -3.17 -2.01; O 142: 1.21 -1.65 -3.19; Ga 10: -2.89 2.31 0.84; O 78: 2.81 1.81 -1.96", "about_this_form": ["A wider search in r²SCAN has since found a lower form at this site and charge."], "O": "atom 88", "is": "the most changed O within 4 Å", "neighbours_(and_how_many_O_each_metal_has)": "Ga at 1.84 Å (4 O), Zn at 1.84 Å (3 O), Ga at 1.87 Å (4 O)", "from_the_defect_Å": 3.2, "in_the_perfect_film": "Ga at 1.83 Å (4 O), Ga at 1.83 Å (4 O), Zn at 1.95 Å (4 O)", "moved_from_there_Å": 0.17, "initial-state_shift_in_r²SCAN_eV": 0.44, "of_which_the_change_from_the_perfect_film_eV": 0.55, "absorption_in_the_perfect_film": {"cross-section_in_Mb_at_every_0.5_eV_from_528_eV": {"r²SCAN, whole hole": "0.00 0.00 0.00 0.00 0.00 0.00 0.01 0.03 0.08 0.19 0.33 0.47 0.67 0.78 0.77 0.82 0.94 1.15 1.39 1.30 1.00 0.80 0.68 0.60 0.58 0.58 0.58 0.54 0.44 0.37 0.35 0.32 0.33 0.37 0.39 0.36 0.33 0.33 0.33 0.32 0.33", "r²SCAN, half a hole": "0.00 0.00 0.00 0.00 0.00 0.01 0.02 0.06 0.12 0.19 0.28 0.40 0.51 0.55 0.61 0.68 0.79 1.11 1.44 1.44 1.34 1.16 0.93 0.82 0.80 0.82 0.83 0.72 0.58 0.52 0.45 0.43 0.45 0.49 0.47 0.43 0.41 0.39 0.38 0.38 0.37", "LAK, whole hole": "0.00 0.00 0.00 0.00 0.00 0.00 0.01 0.03 0.09 0.20 0.34 0.49 0.69 0.78 0.78 0.86 0.95 1.11 1.29 1.19 0.93 0.77 0.66 0.58 0.55 0.55 0.55 0.52 0.43 0.36 0.34 0.31 0.33 0.36 0.39 0.35 0.33 0.33 0.32 0.31 0.32"}, "peaks_in_eV_(and_Mb)": {"r²SCAN, whole hole": "537.1 (1.41), 545.0 (0.39)", "r²SCAN, half a hole": "537.2 (1.47), 544.6 (0.50)", "LAK, whole hole": "537.1 (1.30), 544.9 (0.39)"}, "edge_eV": {"r²SCAN, whole hole": 532.7, "r²SCAN, half a hole": 532.87, "LAK, whole hole": 532.66}, "mean_energy_eV": {"r²SCAN, whole hole": 538.92, "r²SCAN, half a hole": 539.42, "LAK, whole hole": 538.88}}, "absorption_with_the_defect": {"cross-section_in_Mb_at_every_0.5_eV_from_528_eV": {"r²SCAN, whole hole": "0.00 0.00 0.00 0.00 0.00 0.00 0.00 0.01 0.05 0.18 0.42 0.65 0.81 0.93 0.99 0.98 0.89 0.81 0.86 0.97 0.91 0.80 0.73 0.63 0.55 0.57 0.58 0.53 0.47 0.42 0.38 0.37 0.38 0.41 0.47 0.50 0.45 0.39 0.35 0.36 0.35", "r²SCAN, half a hole": "0.00 0.00 0.00 0.00 0.00 0.00 0.01 0.03 0.09 0.20 0.34 0.51 0.65 0.77 0.90 0.95 0.85 0.83 0.99 1.08 1.06 1.06 0.98 0.82 0.78 0.82 0.78 0.67 0.57 0.49 0.46 0.46 0.48 0.53 0.58 0.57 0.51 0.46 0.46 0.45 0.42", "LAK, whole hole": "0.00 0.00 0.00 0.00 0.00 0.00 0.00 0.02 0.07 0.24 0.49 0.69 0.81 0.92 0.95 0.91 0.83 0.78 0.83 0.91 0.84 0.74 0.70 0.61 0.54 0.56 0.55 0.49 0.45 0.41 0.37 0.36 0.38 0.41 0.47 0.49 0.44 0.37 0.34 0.34 0.34"}, "peaks_in_eV_(and_Mb)": {"r²SCAN, whole hole": "535.2 (1.00), 537.6 (0.97), 540.8 (0.59), 545.4 (0.50)", "r²SCAN, half a hole": "535.4 (0.96), 537.5 (1.08), 540.5 (0.82), 545.2 (0.59)", "LAK, whole hole": "534.9 (0.95), 537.5 (0.91), 545.3 (0.49)"}, "edge_eV": {"r²SCAN, whole hole": 532.66, "r²SCAN, half a hole": 532.69, "LAK, whole hole": 532.51}, "mean_energy_eV": {"r²SCAN, whole hole": 539.08, "r²SCAN, half a hole": 539.54, "LAK, whole hole": 539.01}}, "change_from_the_perfect_film_eV": {"edge": {"r²SCAN, whole hole": -0.05, "r²SCAN, half a hole": -0.17, "LAK, whole hole": -0.15}, "mean energy": {"r²SCAN, whole hole": 0.16, "r²SCAN, half a hole": 0.12, "LAK, whole hole": 0.13}}, "run_times": ["r²SCAN ground state, with core levels and field gradients, in VASP, 2 runs (153 to 154 atoms): 407 to 549 s each on 16 vCPUs (AMD EPYC, Intel Xeon).", "r²SCAN single point with a core hole, and its absorption at that density, in VASP, 2 runs (153 to 154 atoms): 1,560 to 1,579 s each on 16 vCPUs (AMD EPYC, Intel Xeon).", "r²SCAN single point with half a core hole, and its absorption at that density, in VASP, 2 runs (153 to 154 atoms): 1,052 to 2,571 s each on 16 vCPUs (Intel Xeon).", "LAK single point with a core hole, and its absorption at that density, in VASP, 2 runs (153 to 154 atoms): 1,728 to 2,522 s each on 16 vCPUs (AMD EPYC, Intel Xeon).", "LAK ground state, with core levels and field gradients, in VASP, 2 runs (153 to 154 atoms): 423 to 701 s each on 16 vCPUs (AMD EPYC)."]}